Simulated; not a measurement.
{"formula": "Dy2Al3Si2", "space_group": "C2/m", "property": "surface energy and work function", "of": {"face": "(0 0 1)", "termination": "Si, with Dy at 0.24 Å beneath it as cut"}, "method": {"name": "r²SCAN on a slab", "program": "our DFT code", "known_error": "In our r²SCAN tests, work functions were 0.2 eV too low on average and up to 0.7 (37 faces of 16 crystals), and five elements' mean surface energies within 21% of measurement; compounds' are untested."}, "notes": ["The surface stress is rough: in our test on one face of a metal, it went from 0.8 to 1.9 N/m with the mesh and the thickness.", "The cut breaks 19.6 Dy–Si (2.96 Å), 4.9 Dy–Dy (3.68 Å) and 4.9 Si–Si (2.37 Å) bonds per nm², for the two new faces together.", "The slab is bare and stoichiometric. A learned potential (PET-OMat) chose its cut and starting positions, from which r²SCAN relaxed it. A reconstruction may have been missed, and no other thickness was tried.", "The remaining notes are on the crystal's structure and ground state.", "Dy is calculated as trivalent, with its 4f electrons held in the core, so their moment and levels are left out. Its PAW file is pslibrary's, regenerated with an added f projector that was set by agreement with VASP."], "values": {"surface_energy_J_per_m2": 1.29, "work_function_eV": 3.77, "tensile_surface_stress_averaged_over_directions_N_per_m": 2.3, "outer_atoms_move_out_from_slab_middle_A": {"Si": 0.08}}, "structure": {"cell": {"a": 10.131, "b": 4.033, "c": 6.587, "beta": 100.97}, "sites": [["Dy", "4i", 0.3801, 0, 0.6777], ["Al", "2a", 0, 0, 0], ["Al", "4i", 0.3064, 0, 0.132], ["Si", "4i", 0.0924, 0, 0.6408]], "relaxed_in": "r²SCAN", "starting_structure": "a measured one from the Crystallography Open Database", "slab": {"atoms": 14, "thickness_A": 12.9, "surface_cell": {"a": 4.03, "b": 5.45, "gamma": 111.7}}}, "ground_state": {"method": "r²SCAN", "program": "our DFT code", "energy_above_hull_meV_per_atom": 0, "magnetic_order_without_4f_moments": "none"}, "notes_on_the_results": {"notes": ["Another cut of this face gives 1.2 J/m²."]}, "run_times": {"this_property": ["The learned potential PET-OMat, first guess at the structure, which DFT may not use (7 atoms): 9 s on 4 vCPUs (Intel Xeon).", "The learned potential PET-OMat, screening and relaxations of candidate slabs, 3 runs (at most 112 atoms): from 32 s (1 face) to 3.5 min (15 faces) on 16 vCPUs (AMD EPYC), summing to 4.5 min.", "Our DFT code, r²SCAN relaxation in a fixed cell, 4 runs (cell with vacuum): from 13 s (14 atoms, 81 k-points, 5 steps) to 52 s (42 atoms, 24 k-points, 5 steps) on 16 vCPUs (AMD EPYC), summing to 2.5 min.", "Our DFT code, r²SCAN single point, 8 runs: from 12 s (14 atoms, 196 k-points, cell with vacuum) to 52 s (42 atoms, 54 k-points, cell with vacuum) on 16 vCPUs (AMD EPYC), summing to 4.0 min.", "Together these used 2.9 vCPU-hours.", "These runs were for 4 cuts of its faces together."]}}